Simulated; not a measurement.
{"formula": "C15H18ClNO", "space_group": "P-1", "property": "spin–orbit splittings at the band edges", "method": {"name": "r²SCAN with spin–orbit coupling", "program": "dft", "known_error": "In our tests on 11 semiconductors with no atom heavier than tellurium, r²SCAN's split-off energies were typically 5% under the measured ones (in Carrier and Wei, arXiv:cond-mat/0403409), while its gaps are usually too narrow, and its spin splittings have had only one test against measurement (Sakano et al., arXiv:1205.3005)."}, "notes": ["The bands, and so the gap, were made self-consistent with spin–orbit coupling, with no atom moved.", "The crystal has an inversion, which with time reversal keeps every level twofold, so no band's spins are split.", "Coordinates of k are in the reciprocal axes of the conventional cell.", "The remaining notes are on the crystal's structure and ground state.", "In a crystal of molecules, the gap in r²SCAN+rVV10 was typically 35 to 45% narrower than by G₀W₀ in our tests."], "structure": {"cell": {"a": 5.232, "b": 9.199, "c": 13.427, "alpha": 94.31, "beta": 94.68, "gamma": 97.63}, "sites": [["C", "2i", -0.0006, 0.325, 0.0481], ["C", "2i", 0.0152, 0.7826, 0.1262], ["C", "2i", 0.039, 0.1146, 0.7896], ["C", "2i", 0.0616, 0.3123, 0.6756], ["C", "2i", 0.0827, 0.572, 0.6731], ["C", "2i", 0.0933, 0.2285, 0.9683], ["C", "2i", 0.1378, 0.4455, 0.3939], ["C", "2i", 0.1582, 0.7091, 0.3934], ["C", "2i", 0.153, 0.9746, 0.3772], ["C", "2i", 0.1876, 0.4535, 0.7111], ["C", "2i", 0.2094, 0.9752, 0.2671], ["C", "2i", 0.2567, 0.5864, 0.4266], ["C", "2i", 0.2807, 0.862, 0.4328], ["C", "2i", 0.3046, 0.1446, 1.0043], ["C", "2i", 0.4233, 0.4733, 0.7842], ["H", "2i", 0.0625, 0.7392, 0.8905], ["H", "2i", 0.1669, 0.0382, 0.816], ["H", "2i", 0.1627, 0.6224, 0.9808], ["H", "2i", 0.1685, 0.7167, 0.1435], ["H", "2i", 0.1542, 0.4108, 0.0817], ["H", "2i", 0.2096, 0.3493, 0.4211], ["H", "2i", 0.187, 0.0834, 0.4184], ["H", "2i", 0.2246, 0.0496, 0.0423], ["H", "2i", 0.2385, 0.0863, 0.243], ["H", "2i", 0.2574, 0.8786, 0.513], ["H", "2i", 0.4125, 0.1046, 0.9444], ["H", "2i", 0.3706, 0.4862, 0.8613], ["H", "2i", 0.3812, 0.923, 0.2543], ["H", "2i", 0.4273, 0.6022, 0.4798], ["H", "2i", 0.4418, 0.2136, 0.0599], ["H", "2i", 0.4439, 0.4297, 0.2287], ["H", "2i", 0.4883, 0.8756, 0.4246], ["H", "2i", 0.5212, 0.3762, 0.7771], ["O", "2i", 0.1248, 0.0724, 0.6283], ["N", "2i", 0.1736, 0.1873, 0.7085], ["Cl", "2i", 0.2388, 0.7515, 0.7049]], "relaxed_in": "r²SCAN+rVV10", "starting_structure": "a measured one from the Crystallography Open Database"}, "values": {"r²SCAN_gap_without_the_coupling_eV": 3.99, "r²SCAN_gap_with_the_coupling_eV": 3.99, "valence_top_at": "near k = (0.5, 0, −0.33)", "conduction_bottom_at": "zone-boundary point k = (0.5, −0.5, 0)", "valence_spin_splitting_meV": 0, "valence_spin_splitting_coefficient_α_eV_Å": 0, "conduction_spin_splitting_meV": 0, "conduction_spin_splitting_coefficient_α_eV_Å": 0}, "ground_state": {"method": "r²SCAN+rVV10", "program": "dft", "energy_above_hull_meV_per_atom": 235, "magnetic_order": "none"}, "notes_on_the_results": {"notes": ["Without the coupling, neither edge is a threefold level that lies clear of the other bands, so no split-off energy is given."]}, "run_times": {"this_property": ["r²SCAN single point, 2 runs (72 atoms): 5 s (16 k-points) and 12 s (72 k-points) on 16 vCPUs (AMD EPYC).", "r²SCAN single point with band energies, 2 runs (72 atoms, 16 k-points): 9 s (bands at 37 k-points) and 19 s (bands at 75 k-points) on 16 vCPUs (AMD EPYC).", "r²SCAN+SOC single point with band energies (72 atoms, 16 k-points, with a search for the band edges over many further k-points): 15 s on 16 vCPUs (AMD EPYC).", "Together these used 16 vCPU-minutes."]}}